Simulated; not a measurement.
{"formula": "Cu3Sn", "space_group": "Cmcm", "property": "barrier to an atom's migration", "of": {"atom": "Cu", "mechanism": "interstitial", "path": "the easiest"}, "method": {"name": "r²SCAN in a supercell, on paths from nudged elastic bands in the learned potential PET-OMat", "program": "The DFT code, with UPET 0.3.1 and ASE 3.30 for the paths", "known_error": "For self-interstitials in our tests, plain r²SCAN was within 0.06 eV of the measured barrier in four pure metals, and 0.8 eV above it in platinum."}, "notes": ["The barrier is the least energy, above the lowest form of one isolated interstitial, at which the hops that were found join into an endless path. The energy to make the interstitial, its binding to other defects, and zero-point motion are left out.", "Each energy has its own size correction, for the strain between the defect and its periodic copies, which the potential finds in a cell of 320 atoms. The nearest copies lie hardly farther off in the larger cell, so it shows only part of the strain.", "Within one search, any second potential only recalculates the energies, with no atom moved, and its figures aren't given here.", "An element's sites are numbered in the order in which the structure lists them.", "The search follows a limited number of forms and hops, and can miss a lower path.", "Fixed settings of the search for hops, unless a run says otherwise: BFGS relaxes the defect's forms to 0.015 eV/Å or for 150 steps, whichever comes first. A band starts with 5 to 9 images between its ends, and has springs of 1 eV/Å² and the improved tangent. FIRE moves it to 0.3 eV/Å or for 25 steps, and then, with its top image climbing and looser limits for the others, to 0.04 eV/Å or for 80 steps. A band that passes a resting place is split there. A top image that hasn't settled is then moved on its own, by BFGS. A hop is given up if its ends relax to other places, if over 0.12 eV/Å is left on its top image, or if an atom jumps over 2.2 Å between images. In a larger cell BFGS relaxes each form and saddle to 0.01 eV/Å or for 110 steps, with a saddle kept from moving along its band. Any band still running 120 minutes into the search is stopped, and so is any relaxation at 180 minutes.", "Fixed settings of DFT's correction of a hop: it takes up to 10 quasi-Newton steps, which start from the potential's force constants and move no atom over 0.2 Å. They end once the next is predicted to change the energy by under 0.02 eV, or 0.06 after the last that is allowed, and that change is added. A saddle whose first forces reach 0.15 eV/Å (rms) is also tested by a step off it, if any step is left.", "The values leave out spin–orbit coupling.", "The remaining notes are on the crystal's structure and ground state.", "r²SCAN puts grey tin, the reference for Sn, about 0.1 eV per atom too far below white tin, the metal (against the real difference in Mehl et al., arXiv:2010.07168). So a metal's formation energy can be about 0.1 eV too high for each Sn atom, as our fit to measured intermetallics also finds, with a wide scatter. That changes its energy above the hull only where elemental Sn is a competing phase."], "structure": {"cell": {"a": 5.482, "b": 47.904, "c": 4.274}, "sites": [["Cu", "4c", 0, 0.0302, 0.25], ["Cu", "4c", 0, 0.1293, 0.25], ["Cu", "4c", 0, 0.2296, 0.25], ["Cu", "4c", 0, 0.3298, 0.25], ["Cu", "4c", 0, 0.4305, 0.25], ["Cu", "8g", 0.2368, 0.9844, 0.25], ["Cu", "8g", 0.244, 0.5843, 0.25], ["Cu", "8g", 0.2459, 0.6845, 0.25], ["Cu", "8g", 0.2465, 0.7845, 0.25], ["Cu", "8g", 0.2484, 0.8845, 0.25], ["Sn", "4c", 0, 0.534, 0.25], ["Sn", "4c", 0, 0.6344, 0.25], ["Sn", "4c", 0, 0.7344, 0.25], ["Sn", "4c", 0, 0.8343, 0.25], ["Sn", "4c", 0, 0.9336, 0.25]], "relaxed_in": "r²SCAN", "starting_structure": "a measured one from the Crystallography Open Database"}, "values": {"barrier_eV": 0.06, "path_crosses_the_crystal": "along a", "hops_calculated_in_DFT": [{"between": "form A and form A", "atoms_move_by_Å": [0.95, 0.95], "saddle_above_the_lowest_form_eV": 0.03}, {"between": "form A and form B", "atoms_move_by_Å": [1.42, 1.3, 1.15, 0.84], "saddle_above_the_lowest_form_eV": 0.06}], "energy_above_the_lowest_form_eV": {"form A": 0.0, "form B": 0.06}, "size_correction_in_the_barrier_eV": -0.03, "by_the_learned_potential_alone": {"barrier_eV": 0.1, "energies_along_the_limiting_hop_without_size_correction_eV": [0.0, 0.03, 0.08, 0.11, 0.12, 0.13, 0.13], "limiting_hop_bows_by_Å": 0.3}}, "ground_state": {"method": "r²SCAN", "program": "dft", "energy_above_hull_meV_per_atom": 31, "magnetic_order": "none"}, "notes_on_the_results": {"notes": ["The supercell has 160 atoms and repeats every 10.2 Å, with the crystal's lattice held. The interstitial is neutral, since the crystal is a metal. PET-MAD was tried first, but didn't reach the saddle of a hop that might decide the barrier.", "The potential's own values, the hops' lengths and the size corrections come from structures that the learned potential PET-OMat relaxed and DFT didn't. The potential was trained on PBE.", "As the potential relaxes it, without DFT, the interstitial can rest in several forms. Form A is spread out, with 3 Cu atoms off their sites in place of 2, whose sites span 2.55 Å. Form B, which is 0.09 eV higher, is a pair of Cu atoms 2.22 Å apart, in place of one on a site of Cu5. Form C, which is 0.16 eV higher, is a pair of Cu atoms 2.22 Å apart, in place of one on a site of Cu8. Form D, which is 0.16 eV higher, is at (0.50, 0.30, 0.25), with 8 Cu at 2.21 to 2.59 Å and 1 Sn at 2.34 Å. Form E, which is 0.19 eV higher, is a pair of Cu atoms 2.21 Å apart, in place of one on a site of Cu2. Form F, which is 0.19 eV higher, is a pair of Cu atoms 2.21 Å apart, in place of one on a site of Cu2. Form H, which is 0.21 eV higher, is a pair of Cu atoms 2.22 Å apart, in place of one on a site of Cu3. Form G is 0.23 eV higher.", "The limiting hop runs uphill nearly all the way, so the barrier is the interstitial's own energy at its upper end, from which it has next to no barrier against falling back. For the lowest interstitial and the other saddle, DFT's energy is that of a structure which the potential relaxed and DFT didn't, since DFT's forces on it were already small.", "Where the potential has the limiting hop's saddle, the Cu that moves farthest has 3 Cu at 2.22 to 2.48 Å and 3 Sn at 2.41 to 2.69 Å (of the other atoms the nearest is Cu, at 2.62 Å).", "On the potential's interstitial and saddle, r²SCAN found forces of 0.04 eV/Å (rms). Relaxing the saddle in r²SCAN moved atoms by up to 0.08 Å. That took 1 step for the saddle.", "No barrier is given for all three directions, since one candidate hop's saddle wasn't reached or wasn't sought, and the learned potential's rough energy halfway along it leaves open that this hop gives a lower path."]}, "run_times": {"this_property": ["The learned potential PET-MAD, relaxations and nudged elastic bands for an interstitial's hops (161 atoms, at least 29 paths, minima and saddles relaxed again with 321 atoms): 83 min on 16 vCPUs (Intel Xeon).", "The learned potential PET-OMat, relaxations and nudged elastic bands for an interstitial's hops (161 atoms, at least 32 paths, minima and saddles relaxed again with 321 atoms): 69 min on 16 vCPUs (Intel Xeon).", "The learned potential PET-OMat, finite-difference Hessian to precondition DFT's steps, 4 runs (161 atoms): 4.0 to 4.1 min each on 4 vCPUs (AMD EPYC), summing to 16 min.", "r²SCAN single point, 6 runs (161 atoms, 32 k-points): 11 to 12 min each on 16 vCPUs (AMD EPYC), summing to 71 min.", "Together these used 60 vCPU-hours."]}}